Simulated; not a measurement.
{"property": "capture of carriers at a defect's level", "host": "wurtzite ZnO", "formula": "ZnO", "space_group": "P6_3mc", "defect": "Ga on a site of Zn next to a vacancy of O", "symbol": "Ga_Zn–v_O", "level": "(+2/+1)", "series": ["Capture at the levels of Ga_Zn–v_O in wurtzite ZnO", "Capture at the (+2/+1) level of Ga_Zn in wurtzite ZnO, alone and with a neighbouring defect", "Capture at the (+2/+1) level of v_O in wurtzite ZnO, alone and with a neighbouring defect"], "method": "Every value is calculated by DFT, and not measured, in our plane-wave PAW DFT code. Each is under its method's name: the screened hybrid HSE06; DD-r²SCAN, which is r²SCAN with a share of 1/ε∞ = 0.229 of unscreened exact exchange; the middle-range hybrid HISS; or plain r²SCAN, whose gap is too narrow. The cell has 140 sites, on r²SCAN's lattice, with one mean-value k-point and smooth cutoffs centred on 510 eV (HSE06 and HISS) and 540 eV (DD-r²SCAN and r²SCAN). Each charge's start came from a search of many sites, shapes and spins in r²SCAN and HSE06, on an earlier build. HSE06 relaxed those starts. To find two states that a downhill path joins, one charge's structure is then given the other charge and relaxed. Each method relaxed both states at those spins, and followed each along the line through the minima, with closed shells kept unpolarised. Lower electronic states were searched for at both minima's structures, and not at the other points. The points take a looser SCF tolerance than the default, which moved a test's energy by under 0.2 meV. Where the carrier leaves its orbital on the defect, the difference of the two curves is extended as a straight line. Levels have Kumagai and Oba's correction (Phys. Rev. B 89, 195205), and count from that method's own band edges. The ions beyond the cell are added, as a second vibration that a point charge displaces, to the relaxation energies, Huang–Rhys factors, light, barriers and cross-sections. Cross-sections follow Alkauskas, Yan and Van de Walle (Phys. Rev. B 90, 075202), on each method's anharmonic curves. All take HSE06's electron–phonon coupling with the bands within 26 meV of the edge, uncorrected for the cell's charge, and a point charge's Sommerfeld factor at HSE06's harmonic mean mass. That analysis is by our own code. There is no spin–orbit coupling, dispersion term, vibrational entropy or narrowing of the gap by vibrations.", "lab_check": {"result": "This kind missed most of the marks that were set before it was compared with measurements. Only its levels passed. The figures are HSE06's, mostly for Si, Ge and GaN, and no gate oxide or silicon nitride was checked.", "levels": "Passed in HSE06 and DD-r²SCAN, and missed in the other two. 55 of 57 were found, and missed by 0.13 eV on average (10% of the gap), and by up to 0.67. DD-r²SCAN's missed by 0.13, HISS's by 0.18 and r²SCAN's by 0.28. Differences within a host missed by 0.14 eV, which is 90% of their mean size, though those over 0.2 eV had the right sign in 93% of pairs. The only three in oxides (Ga₂O₃ and ZnO) were all about 0.4 eV too shallow (34 to 71% of their depth). HSE06's gaps of GaN and AlN are 8% too narrow, and the other hybrids' 5 to 16% too wide. Oxides' gaps may be further off.", "relaxation_energies": "Missed. 20 were too large by 0.17 eV on average (53% of the measured mean), as an offset and not a factor, and the other hybrids' were larger still. In GaN about 0.07 eV of that comes from how the measured ones are defined. Changes within a host were good to 28%, and those over 0.1 eV had the right sign in 96% of pairs. Ten phonon energies were 37% too low, largely as they leave out the ions beyond the cell.", "light": "Missed. All 16 energies were too low, by 0.45 eV on average (17%; DD-r²SCAN's missed by 12% and HISS's by 11%) and by up to 1.3 in ZnO, though changes over 0.2 eV within a host all had the right sign. Ten widths in GaN were within 11% on average, but their order was unreliable.", "cross_sections": "Missed badly. 30 of 44 got a value. The 16 that release under three times their relaxation energy were off by a median factor of 10, and by up to 10⁵. The other 14 were off by a median factor of about 6,000, and by up to 10¹⁰ or more, nearly all too low, as were all 7 at attractive centres.", "barriers": "Missed. The cross-sections' own had a value for only 11, which missed by 0.02 eV on average, or as much as their size. Of the 16 classical barriers on the curves, 8 were under 0.1 eV, and the rest were 0.12 to 2.3 eV. So a high barrier or a small cross-section here doesn't show that the real capture is slow."}, "known_error": "A random sample, of 69 levels of 25 defects, was repeated in HSE06 in a cell about twice as large, at one k-point. In gaps over 2 eV the levels moved by 0.3% of the gap on average, the relaxation energies by 1.5% of their mean and the barriers by 5% of theirs. In narrower gaps those were 1.3%, 7% and 27%, the last mostly in a few cases. Cross-sections typically moved under twofold, but at worst by over 10⁵ (in Ge). By the later, fuller set of those repeats, about one in nine distances between the minima, and one in seven Huang–Rhys factors, moved by 10% or more. Searching 26 crossings in all coordinates changed their barriers by about 20% of their mean, and lowered 5 by over 0.1 eV. In a small cell, VASP's HSE06 repeated 172 sums of the two relaxation energies to 0.3% of their mean in the wider gaps, and to 0.5% in the narrower. In one more it ended in another electronic state, and was 55% higher. A barrier that rests on an extended curve is rough. Searching 61 defects again, with three times the random moves, found a lower state at 7 of their 183 stable charges (4%).", "definitions": "Q is the mass-weighted distance along the straight line from the higher charge's minimum (x = 0) to the lower's (x = 1). A charge's relaxation energy is its energy at the other's structure above its own minimum. Its phonon energy is from the cell's curvature along Q about that minimum, and its Huang–Rhys factor counts the phonons in its relaxation. A barrier on the curves is the least classical energy at which the two states meet, with the carrier at its band's edge. Tunnelling or a crossing off the line can make a real activation energy far lower, and a repulsive centre's field adds to it. Marcus's is (released − λ)²/4λ, for the mean relaxation energy λ, where the two are within twofold. A capture is inverted if it releases more than the final charge's relaxation energy. Light's energies are vertical ones, between the level and that band's edge. They're given where they lie in the gap and both charges keep the carrier on the defect, and don't show that it glows. A width is at half height, for a Gaussian. It takes one vibration along the line for all those in the cell, and so is narrower than they would give wherever soft and stiff ones both take part. A cross-section is for direct capture by many phonons alone, into one final structure, and is the coefficient over √(3kT/m), with the density-of-states mass. It leaves out capture through excited or hydrogen-like states, other vibrations, Auger capture and light, so a real one can be far larger. The carrier is taken to be in its band, though many oxides trap holes by themselves. A host's atom between the sites, with an empty site beside it, has sometimes just swung aside by about 1 Å, with its bonds whole. A small v is a vacancy.", "notes_with_values_in_HSE06_unless_they_name_another_method": ["Some of these results are doubtful; see the notes after them."], "band_gap_eV": {"HSE06": 2.54, "DD-r²SCAN": 3.35, "HISS": 3.46, "r²SCAN": 1.26}, "level_above_valence_band_eV": {"HSE06": 0.82, "DD-r²SCAN": 1.4, "HISS": 1.47, "r²SCAN": -0.04}, "distance_between_the_minima_u½Å": {"HSE06": 5.75, "DD-r²SCAN": 5.95, "HISS": 5.79, "r²SCAN": 6.1}, "longest_move_of_an_atom_Å": {"HSE06": 0.4, "DD-r²SCAN": 0.41, "HISS": 0.39, "r²SCAN": 0.43}, "part_of_each_relaxation_energy_from_ions_beyond_the_cell_eV": 0.21, "states": [{"charge": 2, "net_spin_μB": 1, "structure_in_HSE06": "One Ga lies on a 4-fold site of Zn, with 3 O at 1.86 Å. A 4-fold site of O is empty, 1.98 Å from the Ga.", "relaxation_is_a_rough_one_from_an_extended_curve_in": "r²SCAN", "relaxation_energy_eV": {"HSE06": 1.09, "DD-r²SCAN": 1.2, "HISS": 1.29, "r²SCAN": 0.83}, "phonon_energy_meV": {"HSE06": 14, "DD-r²SCAN": 15, "HISS": 16, "r²SCAN": 12}, "Huang_Rhys_factor": {"HSE06": 65.0, "DD-r²SCAN": 71.0, "HISS": 73.0, "r²SCAN": 54.0}}, {"charge": 1, "net_spin_μB": 0, "structure_in_HSE06": "One Ga lies on a 4-fold site of Zn, with 3 O at 1.91 Å. A 4-fold site of O is empty, 1.74 Å from the Ga.", "relaxation_energy_eV": {"HSE06": 1.12, "DD-r²SCAN": 1.15, "HISS": 1.24, "r²SCAN": 0.99}, "phonon_energy_meV": {"HSE06": 18, "DD-r²SCAN": 18, "HISS": 19, "r²SCAN": 17}, "Huang_Rhys_factor": {"HSE06": 53.0, "DD-r²SCAN": 56.0, "HISS": 58.0, "r²SCAN": 50.0}}], "electron_capture": {"reaction": "Ga_Zn–v_O(+2) + e⁻ → Ga_Zn–v_O(+1)", "centre": "attractive", "energy_released_eV": {"HSE06": 1.72, "DD-r²SCAN": 1.95, "HISS": 1.99, "r²SCAN": 1.3}, "barrier_on_the_curves_eV": {"r²SCAN": 0.04}, "Marcus's_barrier_eV": {"HSE06": 0.09, "DD-r²SCAN": 0.13, "HISS": 0.1, "r²SCAN": 0.04}, "emitted_light_eV": {"HSE06": 0.6, "DD-r²SCAN": 0.79, "HISS": 0.75, "r²SCAN": 0.31}, "its_width_at_0_K_eV": {"HSE06": 0.36, "DD-r²SCAN": 0.36, "HISS": 0.38}, "absorbed_light_that_frees_the_carrier_eV": {"DD-r²SCAN": 3.14, "HISS": 3.28}, "doubts_on_the_cross_section": "A value over 1.7e-13 cm² passes what s-wave scattering allows at 300 K, so it only shows that the capture is very fast.", "direct_multiphonon_cross_section_at_300_K_cm²": {"HSE06": 2.3e-13, "DD-r²SCAN": 1.7e-14, "HISS": 4.6e-14, "r²SCAN": 3e-12}, "its_range_among_the_hybrids_in_decades": 1.1, "in_HSE06": {"coupling_eV_per_u½Å": 0.092, "coupling_taken_at": "Ga_Zn–v_O(+1)", "Sommerfeld_factor_at_300_K": 18.0, "coefficient_at_300_K_cm³_per_s": 5.3e-06, "cross_section_cm²": {"150 K": 1.4e-13, "450 K": 3.4e-13}, "its_activation_energy_near_300_K_eV": 0.03}}, "hole_capture": {"reaction": "Ga_Zn–v_O(+1) + h⁺ → Ga_Zn–v_O(+2)", "centre": "repulsive", "energy_released_eV": {"HSE06": 0.82, "DD-r²SCAN": 1.4, "HISS": 1.47, "r²SCAN": -0.04}, "barrier_rests_on_an_extended_curve_in": "DD-r²SCAN", "barrier_on_the_curves_eV": {"HSE06": 0.02, "DD-r²SCAN": 0.01, "HISS": 0.01}, "Marcus's_barrier_eV": {"HSE06": 0.02, "DD-r²SCAN": 0.01, "HISS": 0.01, "r²SCAN": 0.25}, "emitted_light_eV": {"DD-r²SCAN": 0.21, "HISS": 0.18}, "absorbed_light_that_frees_the_carrier_eV": {"HSE06": 1.95, "DD-r²SCAN": 2.56, "HISS": 2.71, "r²SCAN": 0.95}, "direct_multiphonon_cross_section_at_300_K_cm²": {"HSE06": 1.9e-19, "DD-r²SCAN": 3.5e-19, "HISS": 3.5e-19, "r²SCAN": 6.7e-24}, "its_range_among_the_hybrids_in_decades": 0.3, "in_HSE06": {"coupling_eV_per_u½Å": 0.0017, "coupling_taken_at": "Ga_Zn–v_O(+2)", "Sommerfeld_factor_at_300_K": 0.0015, "coefficient_at_300_K_cm³_per_s": 1.7e-12, "cross_section_cm²": {"150 K": 2.4e-20, "450 K": 4.7e-19}, "its_activation_energy_near_300_K_eV": 0.06}}, "agreement_between_methods": {"the_level_lies": {"in the gap's lower half": "HSE06, DD-r²SCAN and HISS", "outside the gap": "r²SCAN"}, "the_lower_barrier_on_the_curves_is": {"the hole's": "HSE06, DD-r²SCAN and HISS", "the electron's": "r²SCAN"}, "the_electron's_capture_is": {"inverted": "HSE06, DD-r²SCAN, HISS and r²SCAN"}, "the_hole's_capture_is": {"not inverted": "HSE06 and r²SCAN", "inverted": "DD-r²SCAN and HISS"}, "range_of_λ_among_the_hybrids_as_percent_of_its_mean": 14}, "atoms_in_HSE06": {"orbital_that_takes_the_carrier": "By Löwdin's projections at x = 0.5 and one k-point, which can make like atoms differ, it has 37% on Ga1 (mostly p), 6% on Zn1 (mostly s) and 6% on Zn2 (mostly s), and 5% on the half of the atoms that is furthest from the defect.", "bonds_and_near_distances_that_change_most_Å_from_+2_to_+1": ["Zn2–Zn3 3.706 → 3.116", "Zn3–Zn1 3.705 → 3.116", "Zn2–Zn1 3.665 → 3.130", "Zn1–O8 1.902 → 1.956", "O5–Zn1 1.913 → 1.967", "Zn2–O9 1.902 → 1.956", "Zn2–O4 1.912 → 1.966", "Zn2–O7 1.901 → 1.954", "Zn1–O6 1.901 → 1.954"], "shortest_distances_between_a_vacancy's_neighbours_Å": ["Zn–Ga 3.45 → 2.98 (3.24 in the perfect crystal)", "Zn–Ga 3.45 → 2.98 (3.24 in the perfect crystal)", "Zn–Ga 3.51 → 2.98 (3.21 in the perfect crystal)", "Zn–Zn 3.66 → 3.13 (3.24 in the perfect crystal)", "Zn–Zn 3.71 → 3.12 (3.21 in the perfect crystal)", "Zn–Zn 3.71 → 3.12 (3.21 in the perfect crystal)"], "columns": "atom | place at x = 0, in Å from the defect's middle | move to x = 1, in Å | moments at x = 0 and 1, in μB | Bader charges likewise", "nearest_atoms": ["Ga1 | 0.00 -0.94 0.31 | 0.00 0.22 -0.07 | 0.35 0.00 | 1.41 1.20", "O1 | 1.53 -1.80 -0.29 | -0.03 0.04 0.01 | 0.05 0.00 | -1.31 -1.32", "O2 | -1.53 -1.80 -0.29 | 0.03 0.04 0.01 | 0.05 0.00 | -1.31 -1.32", "O3 | 0.00 -0.93 2.18 | 0.00 0.03 -0.03 | 0.06 0.00 | -1.30 -1.31", "Zn1 | 1.83 1.99 0.40 | -0.27 -0.17 -0.10 | 0.08 0.00 | 1.21 1.11", "Zn2 | -1.83 1.99 0.40 | 0.27 -0.17 -0.10 | 0.08 0.00 | 1.21 1.11", "Zn3 | 0.00 0.94 -2.65 | 0.00 -0.01 0.40 | 0.06 0.00 | 1.23 1.12", "O4 | -1.61 1.87 2.29 | 0.01 -0.01 -0.03 | 0.02 0.00 | -1.29 -1.30", "O5 | 1.61 1.87 2.29 | -0.01 -0.01 -0.03 | 0.02 0.00 | -1.29 -1.30", "O6 | 1.60 3.73 -0.33 | -0.01 -0.05 0.01 | 0.01 0.00 | -1.29 -1.30", "O7 | -1.60 3.73 -0.33 | 0.01 -0.05 0.01 | 0.01 0.00 | -1.29 -1.30", "O8 | 3.23 0.92 -0.33 | -0.03 0.01 0.01 | 0.02 0.00 | -1.29 -1.30", "O9 | -3.23 0.92 -0.33 | 0.03 0.01 0.01 | 0.02 0.00 | -1.29 -1.30"]}, "curves_in_HSE06": {"columns": "x | Q in u½Å | the cell's energy in eV above its own minimum, of Ga_Zn–v_O(+2) | of Ga_Zn–v_O(+1). Brackets mark a point that the curve leaves out, as one charge's electrons are changing their state there or before it, and a dash one that wasn't obtained.", "points": ["-1.99 | -11.42 | 2.692 | –", "-1.41 | -8.13 | 1.377 | (3.042)", "-0.89 | -5.12 | 0.579 | (2.222)", "-0.41 | -2.35 | 0.129 | 1.521", "0.00 | 0.00 | 0.000 | 0.915", "0.25 | 1.44 | 0.052 | 0.569", "0.50 | 2.88 | 0.212 | 0.278", "0.75 | 4.31 | 0.488 | 0.076", "1.00 | 5.75 | 0.880 | 0.000", "1.35 | 7.75 | (1.528) | 0.180", "1.62 | 9.32 | – | 0.636", "1.89 | 10.85 | – | 1.444", "2.14 | 12.29 | – | 2.659"]}, "host_crystal": {"primitive_cell_Å": ["3.2354 0.0000 0.0000", "-1.6177 2.8020 0.0000", "0.0000 0.0000 5.2115"], "supercell_matrix": [[2, 4, -1], [1, -3, -1], [-4, -3, -1]], "nearest_image_Å": 12.4, "means_over_directions_in_r²SCAN": {"optical_permittivity": 4.36, "static_permittivity": 9.08, "mean_longitudinal_optical_phonon_meV": 70}, "masses_of_one_band_and_valley_in_HSE06": {"electron": {"density_of_states": 0.25, "harmonic_mean": 0.25}, "hole": {"density_of_states": 1.7, "harmonic_mean": 0.7}}}, "notes_on_the_results": {"notes_with_values_in_HSE06_unless_they_name_another_method": ["Ga_Zn–v_O(+2) is never the lowest charge (a negative U), by at least 0.45 eV: +3 and +1 are equal at 1.28 eV from the valence band's edge.", "In the search for starts this pair at +2 and +1 lay above its separated parts at every Fermi level, so there it isn't bound, and would last only while they can't move.", "In r²SCAN the level lies outside the gap, so one of the two charges would give up its carrier to a band."]}, "run_times": ["HSE06 relaxation and search for lower electronic states in our DFT code, 3 runs (139 atoms): 20 to 21 s each on one H100.", "HSE06 in our DFT code: both charges' relaxations, the points of both curves, and the searches for lower electronic states (139 atoms): 220 s on one H100.", "HSE06 relaxation of the perfect supercell, and band edges in the primitive cell, in our DFT code (140 atoms): 13 s on one H200.", "HSE06 electron–phonon couplings with the band edges in our DFT code (139 atoms): 104 s on one H100.", "DD-r²SCAN in our DFT code: both charges' relaxations, the points of both curves, and the searches for lower electronic states (139 atoms): 192 s on one H100.", "DD-r²SCAN relaxation of the perfect supercell, and band edges in the primitive cell, in our DFT code (140 atoms): 17 s on one H200.", "HISS in our DFT code: both charges' relaxations, the points of both curves, and the searches for lower electronic states (139 atoms): 169 s on one H100.", "HISS relaxation of the perfect supercell, and band edges in the primitive cell, in our DFT code (140 atoms): 26 s on one H200.", "r²SCAN in our DFT code: both charges' relaxations, the points of both curves, and the searches for lower electronic states (139 atoms): 596 s on 32 vCPUs (AMD EPYC 9755).", "r²SCAN relaxation of the perfect supercell, and band edges in the primitive cell, in our DFT code (140 atoms): 12 s on 32 vCPUs (AMD EPYC)."]}